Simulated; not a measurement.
{"property": "core-level binding energies and their shifts (XPS)", "surface": "Si(100)-(2×1), with one F on each dimer atom", "species": "pyridine (pyridine), adsorbed whole. Its N is bonded to 1 Si of the surface.", "structure_from": "r²SCAN+rVV10 in our DFT code relaxed it, after a search with a learned potential. It's the lowest structure found in which the adsorbate stays whole, but the search also met a lower product of a reaction. In that functional it lies at -0.66 eV from the clean slab and the free adsorbate.", "series": ["Core levels after adsorption of pyridine on Si(100), changing how the surface is ended"], "slab": "The slab was cut from the bulk crystal, with 7 atomic layers and an H-capped back. The lowest 2 layers and their H are held. Here its cell has 56 Si, 21 H, 8 F, 5 C and N in all, on 1.18 nm², which makes 0.85 of the added species per nm².", "definition": "A binding energy is the energy that takes one electron out of that atom's core shell, with the other electrons relaxed and the nuclei held, as in the main line of an X-ray photoelectron spectrum (XPS). It counts from the clean face's vacuum level, with the substrate's own lines held where they are on the clean face, as spectra are aligned in practice. A measured spectrum counts from the sample's Fermi level, and so lies several eV lower, so it's the distances between the lines here, the substrate's included, that compare with one. A shift is this line less the other, so that a positive one is a higher binding energy. Its initial-state part is the change in the depth of the shell's Kohn–Sham level without a hole, and its final-state part is the rest, which is negative where the hole is better screened. Satellites, multiplets and vibrations are left out.", "method": "Plane-wave PAW DFT in VASP 6.6.1, in r²SCAN, HSE06 and PBEsol, all on that one structure, with a cutoff of 450 eV, real-space projectors, Gaussian smearing of 0.05 eV, a shifted 2×2 mesh, and the Coulomb kernel cut off across the vacuum. The PAW files are Si_GW, H, F, C and N_GW. Each energy is the difference of two self-consistent total energies, with and without the hole (ΔSCF). The hole is spherical and has no spin, and the rest of the core is frozen. The runs have no spin. The electron leaves the slab. Our own classical correction turns the thin slab, with a hole in every cell, into a thick solid with one hole. It treats the hole as a charge in a layered dielectric (after Komsa and Pasquarello, Phys. Rev. Lett. 110, 095505, 2013), whose permittivity is the slab's own answer to a field in r²SCAN. With a hole the bands' fillings are held, with few or no empty bands, so VASP's warnings of too few bands and of their order are expected. The energy is minimised until a step gains under 3 meV, or for at most 16 steps (twice, if those still gain over 30), in PBEsol from the ground state's orbitals, and then in each other functional from the last one's. That aims at the state which grows out of the ground state, though where the hole pulls an empty level down, electrons can drift into it. HSE06 took one point of that mesh, plus r²SCAN's change from there to the whole mesh. Charges are Bader's, from critic2, and count the hole's own. They're only a rough guide to a shift, since a hole makes its atom's basin swell, and the border between two atoms of one element moves easily. So a species' gain of Bader electrons overstates what the hole draws from the slab, most of all where its atom is bonded to the surface. A bond here is a distance within about 0.4 Å of the sum of two covalent radii.", "scale": "The calculation gives only differences, so each functional is made to match one measured line of each element, which no shift depends on: N 1s at 405.52 eV in NH3 gas (as given by Jana and Herbert, 2023); C 1s at 290.84 eV in CH4 gas (as given by Wang and Chong, 2025); Si 2p3/2 at 107.1 eV in SiH4 gas (our estimate from the 107.3 eV that Ozaki et al., 2016 give for Si 2p, which we take for the doublet's centre).", "known_errors": "Our lab check was on bare and ended faces of Si, Ge, diamond and SiC, small organic molecules on Si and Ge, and bare III–V faces. r²SCAN missed 31 measured shifts between two lines of one element in one sample by 0.12 eV on average, or 25% of their mean size (HSE06 by 0.12 eV and PBEsol by 0.14 eV), and by 0.6 at most, and had the right sign in 24 of the 25 of 0.2 eV or more. It missed 6 distances between lines of unlike elements by 0.17 eV on average, or 0.06% (HSE06 by 0.16 eV and PBEsol by 0.24 eV), and by 0.3 at most. In a change of those from one species or surface to another it missed by 0.23 eV, or 25% of the changes' mean size. That met our own marks. On the molecules by which we chose the PAW files, r²SCAN's shifts differed on average from those of all-electron PySCF, whose whole core relaxes, by 0.04 eV for N (1%; 8 molecules; 0.02 eV in the final-state part alone), 0.05 eV for C (1%; 10 molecules; 0.03 eV in the final-state part alone) and 0.18 eV for Si (7%; 6 molecules; 0.11 eV in the final-state part alone). In tests on a few insulators and semiconductors, a line moved by 0.03 eV on average and 0.16 at most with the holes twice as far apart, at the same coverage (21 holes, in PBEsol); by 0.03 eV on average and 0.10 at most with a thicker slab (9 holes, in PBEsol); by 0.01 eV on average and 0.08 at most with a finer k-mesh (15 holes, in PBEsol); by 0.03 eV on average and 0.13 at most with a cutoff of 600 eV and exact projectors (9 holes, in r²SCAN). No shift of a surface species from a free molecule was checked against measurements, and such a one also has the error of the face's vacuum level. The lines are for this coverage, and include the field of the species in the other cells. In three PBEsol tests outside metals, a quarter of the coverage moved a line by 0.14 to 0.37 eV, or 14 to 27% of the species' change to the vacuum level. A line also depends on its structure: bonds 0.02 Å shorter moved one molecule's Hf 4f by 0.22 eV.", "substrate": {"about": "Its own lines are of a hole on one atom near the clean slab's middle, which is only 6 Å under its outermost atoms, moved by their initial-state shifts to the mean of that element's atoms there.", "binding_energy_eV": {"Si 2p3/2": {"r²SCAN": 105.54, "HSE06": 105.72, "PBEsol": 105.63}}, "standard_deviation_of_those_atoms'_levels_in_r²SCAN_eV": {"Si": 0.11}, "electronic_permittivity_in_the_slab's_middle_in_r²SCAN": 11.3, "change_of_the_vacuum_level_from_the_clean_face's_in_r²SCAN_eV": -1.75}, "lines": [{"line": "N 1s", "atom": "N1", "which_is": "N in pyridine, bonded to 2 C, and to Si of the surface", "atoms_like_it_with_itself": 1, "bond_lengths_ang": {"C": [1.34, 1.35], "surface Si": [1.93]}, "height_over_the_clean_face's_outermost_heavy_atom_ang": 0.3, "doubt": "Its energy was slow to settle, probably as electrons drifted into a level that the hole pulls down. So every functional's value may include some or all of that transfer, and a measured line may be split, or lie higher. ", "binding_energy_eV": {"r²SCAN": 406.68, "HSE06": 406.81, "PBEsol": 406.7}, "shifts": [{"from": "free pyridine's N bonded to 2 C", "eV": {"r²SCAN": 2.1, "HSE06": 2.2, "PBEsol": 2.02}, "initial-state_part_in_r²SCAN_eV": 4.29, "final-state_part_in_r²SCAN_eV": -2.19}], "in_r²SCAN": {"bader_charge_without_and_with_the_hole_e": [-1.52, -1.33], "species'_gain_of_bader_electrons_with_the_hole": 0.33, "correction_for_the_hole's_images_already_included_eV": 2.78}}, {"line": "C 1s", "atom": "C2", "which_is": "C in pyridine, bonded to H, N and C", "atoms_like_it_with_itself": 2, "bond_lengths_ang": {"H": [1.08], "N": [1.35], "C": [1.38]}, "height_over_the_clean_face's_outermost_heavy_atom_ang": 1.3, "doubt": "Its energy was slow to settle, probably as electrons drifted into a level that the hole pulls down. So every functional's value may include some or all of that transfer, and a measured line may be split, or lie higher. ", "binding_energy_eV": {"r²SCAN": 292.14, "HSE06": 292.35, "PBEsol": 292.02}, "shifts": [{"from": "free pyridine's C bonded to H, N and C", "eV": {"r²SCAN": 0.81, "HSE06": 0.95, "PBEsol": 0.63}, "initial-state_part_in_r²SCAN_eV": 2.99, "final-state_part_in_r²SCAN_eV": -2.18}], "in_r²SCAN": {"bader_charge_without_and_with_the_hole_e": [0.45, -0.72], "species'_gain_of_bader_electrons_with_the_hole": 0.44, "correction_for_the_hole's_images_already_included_eV": 2.8}}, {"line": "C 1s", "atom": "C3", "which_is": "C in pyridine, bonded to H and 2 C", "atoms_like_it_with_itself": 3, "bond_lengths_ang": {"H": [1.08], "C": [1.38, 1.39]}, "height_over_the_clean_face's_outermost_heavy_atom_ang": 2.4, "doubt": "Its energy was slow to settle, probably as electrons drifted into a level that the hole pulls down. So every functional's value may include some or all of that transfer, and a measured line may be split, or lie higher. ", "binding_energy_eV": {"r²SCAN": 291.7, "HSE06": 291.84, "PBEsol": 291.67}, "shifts": [{"from": "free pyridine's C bonded to H and 2 C (the one at 290.70 eV in r²SCAN, 1.39 and 1.39 Å from its heavy neighbours)", "eV": {"r²SCAN": 1.0, "HSE06": 1.09, "PBEsol": 0.86}, "initial-state_part_in_r²SCAN_eV": 2.63, "final-state_part_in_r²SCAN_eV": -1.63}], "in_r²SCAN": {"bader_charge_without_and_with_the_hole_e": [0.09, -1.23], "species'_gain_of_bader_electrons_with_the_hole": 0.29, "range_of_the_like_atoms'_initial-state_shifts_from_this_one_eV": [-0.11, 0.22], "correction_for_the_hole's_images_already_included_eV": 3.02}}, {"line": "Si 2p3/2", "atom": "Si4", "which_is": "surface Si bonded to F and 3 Si, and to N of the species", "atoms_like_it_with_itself": 1, "bond_lengths_ang": {"F": [1.7], "Si": [2.39, 2.4, 2.53], "species N": [1.93]}, "height_over_the_clean_face's_outermost_heavy_atom_ang": -1.2, "binding_energy_eV": {"r²SCAN": 107.0, "HSE06": 107.2, "PBEsol": 106.94}, "shifts": [{"from": "the substrate's own line", "eV": {"r²SCAN": 1.46, "HSE06": 1.48, "PBEsol": 1.31}, "initial-state_part_in_r²SCAN_eV": 1.11, "final-state_part_in_r²SCAN_eV": 0.35}], "in_r²SCAN": {"bader_charge_without_and_with_the_hole_e": [1.34, 0.3], "correction_for_the_hole's_images_already_included_eV": 2.47}}], "agreement_of_the_functionals": {"shifts_whose_sign_they_agree_on": 4, "shifts_whose_sign_they_disagree_on": 0, "their_mean_span": "0.23 eV, or 17% of the shifts' mean size"}, "clean_face's_top_atoms'_binding_energies_in_r²SCAN_eV": ["Si bonded to F and 3 Si, 1.5 Å deep: 106.64", "Si bonded to 4 Si, 2.7 Å deep: 105.44"], "structure": {"about": "In Å, with z along the outward normal. The atoms with lines are numbered, and the rest of the species and the slab's nearest atoms follow.", "cell_ang": [[10.872, 0.0, 0.0], [0.0, 10.872, 0.0], [0.0, 0.0, 24.0]], "atoms": ["N1 0.00 0.00 0.00", "C2 0.76 -0.33 1.06", "C3 0.91 0.54 2.13", "Si4 -0.05 -1.21 -1.50", "C 0.22 1.74 2.12", "C -0.60 2.05 1.04", "C -0.67 1.16 -0.01", "H 0.32 2.44 2.94", "H -1.16 2.97 1.00", "H -1.26 1.37 -0.89", "H 1.25 -1.29 1.02", "H 1.56 0.26 2.94", "F -0.57 -2.35 -0.34", "Si -1.83 -1.87 -2.94", "Si 1.81 -2.71 -1.79", "F -3.40 2.41 -0.28", "F -0.68 5.06 -0.27", "F 2.29 -3.15 -0.31", "Si 0.83 0.69 -2.92", "Si -3.76 2.78 -1.82", "F 2.34 2.09 -0.30", "Si -1.91 3.66 -2.99", "Si -0.49 2.19 -4.22", "Si -0.52 -3.18 -4.42"]}, "run_times": ["the ground state of a slab in VASP, in PBEsol and then r²SCAN, with its answer to a field (91 atoms): 523 s on 16 vCPUs (AMD EPYC).", "the ground state of a slab in VASP, in PBEsol and then r²SCAN and then HSE06 (91 atoms): 885 s on 16 vCPUs (AMD EPYC).", "a core hole of a slab in VASP, in PBEsol and then r²SCAN, 4 runs (91 atoms): 328 to 450 s each on 16 vCPUs (AMD EPYC).", "a core hole of a slab in VASP, in PBEsol and then r²SCAN and then HSE06, 4 runs (91 atoms): 364 to 492 s each on 16 vCPUs (AMD EPYC, Intel Xeon)."]}